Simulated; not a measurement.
{"formula": "Ba2La2MnW2O12", "space_group": "R-3m", "property": "Bader charges", "method": {"name": "r²SCAN+U (U = 1.7 eV on Mn and 3 eV on W), with Bader's analysis of the density", "program": "our DFT code", "known_error": "In our tests on over 100 crystals, our DFT code's and VASP's mean charges of an element differed by 0.01 e in the median, and by about 0.3 e at most, in perchlorates, where our DFT code's match a calculation with all the electrons."}, "notes": ["Sites are numbered by element in the order of the structure's list, and are given only where an element's atoms differ by 0.05 e or more.", "A Bader charge is not an oxidation state: in a salt it's usually smaller, and in an alloy it also counts how the atoms share the space.", "Our own script averages the atoms' charges, and gives any maximum of the density on a bond between two like atoms of a non-metal or metalloid to those atoms.", "The values leave out spin–orbit coupling.", "The remaining notes are on the crystal's structure and ground state.", "In our tests on oxides of divalent Mn or Ni, the gap in r²SCAN with a U was mostly too narrow, by up to 1.8 eV.", "r²SCAN+U can choose the wrong magnetic order, or give one to a crystal that really has none."], "structure": {"cell": {"a": 5.72, "c": 27.397}, "sites": [["Ba", "6c", 0, 0, 0.1335], ["La", "6c", 0, 0, 0.2942], ["Mn", "3a", 0, 0, 0], ["W", "6c", 0, 0, 0.4202], ["O", "18h", 0.1517, 0.8483, 0.6277], ["O", "18h", 0.1656, 0.8344, 0.4513]], "relaxed_in": "r²SCAN+U (U = 1.7 eV on Mn and 3 eV on W)", "starting_structure": "a calculated one from the Materials Project"}, "values": {"mean_charges_e": {"Ba": 1.63, "La": 2.21, "Mn": 1.57, "W": 3.15, "O": -1.29}, "charges_of_unlike_sites_e": {"O1": -1.35, "O2": -1.24}, "mean_basin_volumes_Å3": {"Ba": 22.0, "La": 18.2, "Mn": 8.7, "W": 8.5, "O": 12.7}}, "ground_state": {"method": "r²SCAN+U", "program": "our DFT code", "energy_above_hull_meV_per_atom": 41, "magnetic_order": "antiferromagnetic"}, "run_times": {"this_property": ["Our DFT code, r²SCAN+U single point with Bader charges (38 atoms, 100 k-points, spin-polarised): 96 s on 16 vCPUs (AMD EPYC)."]}}